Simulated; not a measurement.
{"formula": "KGaSnSe4", "space_group": "I222", "property": "an insulator's quasiparticle gap, as photoemission measures it", "method": {"name": "a repeat of G₀W₀, starting from the crystal as relaxed in r²SCAN+rVV10", "program": "VASP 6.6.1", "settings": {"start": "r²SCAN"}, "as_run": ["G₀W₀ was repeated only on a coarser k-mesh and with the smaller bases, with no estimate of the repeat's own error. The corrections for finer meshes and for the largest basis are our DFT code's in both results, and are unchecked."], "by_quantity": ["band gap, least direct gap: G₀W₀ from r²SCAN"], "the_first_calculation_in_general": "One step of many-body perturbation theory corrects a starting functional's band edges for screened exchange and correlation. Excitons, phonons and spin–orbit coupling, which usually lower absorption edges, are left out. Started from r²SCAN it averaged 0.1 eV above 24 simple solids' measured gaps, and started from HSE06 0.3, scattering by 0.2. From r²SCAN, shallow filled d levels left gaps too narrow, by 1.4 eV in CuCl and 0.5 in ZnO, probably partly because our basis is incomplete. Our DFT code calculates the quasiparticle levels. Our own scripts extrapolate them in plane waves and k-points, interpolate the corrections onto the crystal's denser bands, and for heavy atoms may estimate spin–orbit coupling from its effect in r²SCAN.", "caveats": ["The real crystal is tetragonal, of the TlSe type, with Ga and Sn mixed on one site and half its K sites empty. This is an ordered model of it, in I222."]}, "caution": "Some of these results are doubtful; see the notes after them.", "values": {"band_gap_by_G₀W₀_from_r²SCAN_in_eV": 3.29, "least_direct_gap_by_G₀W₀_from_r²SCAN_in_eV": 3.31, "excess_of_the_least_direct_gap_over_the_band_gap_by_G₀W₀_from_r²SCAN_in_eV": 0.03}, "structure": {"cell": {"a": 6.434, "b": 8.118, "c": 8.126}, "sites": [["K", "2a", 0, 0, 0], ["Ga", "2c", 0, 0, 0.5], ["Sn", "2d", 0, 0.5, 0], ["Se", "8k", 0.2368, 0.1676, 0.662]], "relaxed_in": "r²SCAN+rVV10", "starting_structure": "a guess, made by ordering the partly filled sites of an entry of the Crystallography Open Database"}, "notes_on_the_results": {"notes": ["VASP repeated G₀W₀ from r²SCAN on the ground state's structure, with its own PAW files, on 4 k-points. A band edge lies off that mesh, so the two codes are taken to differ there as they do on it. VASP also repeated the runs that extrapolate the basis, up to a cutoff of 165 eV in the screening, on a coarse mesh. The corrections for finer meshes and higher cutoffs are our DFT code's.", "Band gap by G₀W₀: 3.29 eV with VASP's runs in place of those of our DFT code, against 3.27 from our DFT code alone. The least direct gap is 3.31 eV, against 3.30.", "G₀W₀ was repeated only on a coarser k-mesh and with the smaller bases, with no estimate of the repeat's own error. The corrections for finer meshes and for the largest basis are our DFT code's in both results, and are unchecked."]}, "run_times": {"this_calculation": ["VASP, G₀W₀@r²SCAN quasiparticle energies with their ground state, 3 runs (7 atoms, 4 k-points): from 6.4 min (560 bands, 100 eV screening cutoff) to 8.6 min (1,088 bands, 165 eV screening cutoff) on 16 vCPUs (AMD EPYC), summing to 22 min."]}}